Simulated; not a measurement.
{"formula": "Rb2AgPbF6", "space_group": "Fm-3m", "property": "magnetic ground state among collinear orders", "method": {"name": "r²SCAN", "program": "dft", "known_error": "On oxides and halides that come out as metals without a U in our tests, it told rightly whether a magnet has a net moment or is an antiferromagnet in 25 of 44, and gave moments to 32 of 38 that have no magnetic order. Its competing phases and elements may have used any of our builds. Put on one zero, their energies agreed within 0.13 meV per atom in nine of ten, but about one magnetic run in fifty ended in another state."}, "notes": ["The values leave out spin–orbit coupling."], "caution": "Some of these results are doubtful; see the notes after them.", "values": {"magnetic_order": "none", "kind_of_order_is_decided_in_this_method": true, "net_moment_μB_per_formula_unit": 0.0}, "structure": {"cell": {"a": 9.11}, "sites": [["Rb", "8c", 0.25, 0.25, 0.25], ["Ag", "4a", 0, 0, 0], ["Pb", "4b", 0.5, 0.5, 0.5], ["F", "24e", 0.2489, 0, 0]], "relaxed_in": "r²SCAN", "starting_structure": "a calculated one from the Open Quantum Materials Database"}, "ground_state": {"method": "r²SCAN", "program": "dft", "energy_above_hull_meV_per_atom": 31}, "notes_on_the_results": {"notes": ["No lower state came from starting with parallel or opposed spins.", "In our runs, under 1% of the halogen-rich crystals that began from a measured structure were metals without moments. So the real crystal may distort, split its valences or take moments, and have a gap, though HSE06 seldom opened one in such a metal's own structure."]}}